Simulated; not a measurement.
{"formula": "C18H16ClNO", "space_group": "P2_1", "property": "band gap", "method": {"name": "HSE06, without phonons or spin–orbit coupling, but for the values that name the coupling", "program": "dft", "known_error": "In our tests on crystals of molecules or rare-gas atoms, HSE06's gap was 2 to 4.6 eV narrower than our G₀W₀'s and 3.8 narrower than one measured band gap, though 0.3 above one edge of absorption."}, "notes": ["Coordinates of k are in the reciprocal axes of the conventional cell."], "structure": {"cell": {"a": 10.597, "b": 5.256, "c": 12.791, "beta": 88.6}, "sites": [["C", "2a", 0.0112, 0, 0.2124], ["C", "2a", 0.0522, 0.0175, 0.1129], ["C", "2a", 0.0642, 0.8597, 0.6701], ["C", "2a", 0.1009, 0.6396, 0.745], ["C", "2a", 0.1135, 0.7687, 0.5632], ["C", "2a", 0.1644, 0.8912, 0.069], ["C", "2a", 0.2151, 0.6739, 0.1156], ["C", "2a", 0.2234, 0.9853, 0.9775], ["C", "2a", 0.2432, 0.8743, 0.5341], ["C", "2a", 0.3084, 0.5586, 0.6698], ["C", "2a", 0.3232, 0.5591, 0.0745], ["C", "2a", 0.331, 0.8683, 0.936], ["C", "2a", 0.3412, 0.759, 0.6025], ["C", "2a", 0.3819, 0.6561, 0.9845], ["C", "2a", 0.3982, 0.4428, 0.7312], ["C", "2a", 0.446, 0.2287, 0.3373], ["C", "2a", 0.4658, 0.8437, 0.5995], ["C", "2a", 0.4775, 0.0269, 0.2716], ["H", "2a", -0.001, 0.6395, 0.9403], ["H", "2a", 0.0381, 0.3822, 0.3295], ["H", "2a", 0.046, 0.7967, 0.5012], ["H", "2a", 0.0633, 0.8898, 0.2691], ["H", "2a", 0.1064, 0.0403, 0.6926], ["H", "2a", 0.1586, 0.7072, 0.8088], ["H", "2a", 0.168, 0.5916, 0.1836], ["H", "2a", 0.1842, 0.1516, 0.9397], ["H", "2a", 0.2428, 0.0816, 0.5412], ["H", "2a", 0.2669, 0.8301, 0.4522], ["H", "2a", 0.3604, 0.3908, 0.1119], ["H", "2a", 0.3759, 0.9403, 0.8648], ["H", "2a", 0.3695, 0.2866, 0.7817], ["H", "2a", 0.4066, 0.9369, 0.2244], ["H", "2a", 0.4657, 0.5651, 0.952], ["H", "2a", 0.4937, 0.9997, 0.5485], ["O", "2a", 0.1253, 0.4953, 0.5769], ["N", "2a", 0.1806, 0.4681, 0.6777], ["Cl", "2a", 0.2914, 0.3395, 0.3416]], "relaxed_in": "r²SCAN+rVV10", "starting_structure": "a measured one from the Crystallography Open Database"}, "values": {"band_gap_eV": 4.17, "gap_type": "indirect", "valence_top_at": "zone-boundary point k = (0, 0.5, 0)", "conduction_bottom_at": "Γ", "least_direct_gap_eV": 4.27, "least_direct_gap_at": "Γ", "band_gap_with_spin_orbit_eV": 4.17}, "ground_state": {"method": "r²SCAN+rVV10", "program": "dft", "energy_above_hull_meV_per_atom": 269, "band_gap_eV": 3.38, "magnetic_order": "none"}, "notes_on_the_results": {"notes": ["Spin–orbit coupling doesn't change the gap in r²SCAN on this structure, and so is taken not to change HSE06's."]}, "run_times": {"this_property": ["HSE06 single point with band energies (74 atoms, 8 k-points, bands at 6 k-points): 36 s on 32 vCPUs (AMD EPYC).", "r²SCAN single point, 2 runs (74 atoms): 13 s (16 k-points) and 34 s (60 k-points) on 16 vCPUs (AMD EPYC).", "r²SCAN single point with band energies, 3 runs (74 atoms, 16 k-points): from 16 s (bands at 24 k-points) to 35 s (bands at 37 k-points) on 16 vCPUs (AMD EPYC), summing to 84 s.", "r²SCAN+SOC single point with band energies (74 atoms, 16 k-points, with a search for the band edges over many further k-points): 2.9 min on 16 vCPUs (AMD EPYC).", "Together these used 1.7 vCPU-hours.", "Of these, the runs added for a study of the band edges with spin–orbit coupling (methods run: r²SCAN, r²SCAN+SOC) used 81 vCPU-minutes.", "A calculation may also rest on runs that weren't added for it."]}}